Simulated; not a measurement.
{"formula": "La3Ir3Si2", "space_group": "Pnma", "property": "plasma frequency and Fermi velocity", "method": {"name": "r²SCAN", "program": "The DFT code and BoltzTraP2 26.3.1", "known_error": "In our tests on 28 metals, its plasma frequencies missed the measured ones by 13% in the median and were mostly too high, most of all in the magnets Fe and FeSn, at 1.7 and 2.6 times the measured."}, "notes": ["BoltzTraP2 interpolated the bands from 2608 irreducible k-points. The sums over the Fermi surface are at 300 K, without spin–orbit coupling. The plasma frequency is Drude's, unscreened. All electrons are taken to have one mean free path λ, which isn't calculated. Correlations that make electrons heavier are left out."], "structure": {"cell": {"a": 7.821, "b": 14.907, "c": 5.95}, "sites": [["La", "4c", 0.1605, 0.25, 0.1052], ["La", "8d", 0.0225, 0.1085, 0.645], ["Ir", "4c", 0.3181, 0.25, 0.5433], ["Ir", "8d", 0.1561, 0.0405, 0.1043], ["Si", "8d", 0.1352, 0.5938, 0.8673]], "relaxed_in": "r²SCAN", "starting_structure": "a calculated one from the Alexandria database"}, "values": {"plasma_frequency_eV": 1.3, "rms_fermi_velocity_1e5_m_per_s": 1.5, "resistivity_times_mean_free_path_1e-16_ohm_m2": 49.3, "lowest_plasma_frequency_eV": 0.95, "highest_plasma_frequency_eV": 1.45, "resistivity_times_mean_free_path_along_best_axis_1e-16_ohm_m2": 41.3, "resistivity_times_mean_free_path_along_worst_axis_1e-16_ohm_m2": 77.4}, "ground_state": {"method": "r²SCAN", "program": "dft", "energy_above_hull_meV_per_atom": 16, "magnetic_order": "none"}, "notes_on_the_results": {"notes": ["The plasma frequency is 1.45 eV along a, 1.44 along b and 0.95 along c, with a root mean square of 1.30. On their own k-mesh, these sums have 0.63 states per eV and atom at the Fermi level.", "The resistivity times λ is 41.3 × 10⁻¹⁶ Ω m² along b, 42.2 along a and 77.4 along c, with a harmonic mean of 49.3."]}, "run_times": {"this_property": ["r²SCAN single point with band energies, 16 runs (32 atoms, 64 k-points): from 18 s (bands at 30 k-points) to 4.6 min (bands at 320 k-points) on 16 vCPUs, summing to 45 min.", "BoltzTraP2, band interpolation and Boltzmann transport, 6 runs (32 atoms, 12 bands): from 2 s (30 irreducible k-points) to 36 s (2,608 irreducible k-points) on 4 vCPUs (AMD EPYC), summing to 56 s.", "Together these used 12 vCPU-hours."]}}